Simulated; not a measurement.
{"formula": "Cs2TlAlAs2", "space_group": "Ibam", "property": "relaxed structure and formation energy", "method": {"name": "r²SCAN+rVV10", "program": "dft"}, "notes": ["A learned potential took the relaxation's first steps, and DFT finished it. No distortion of lower symmetry was looked for, except any that an order of spins or orbitals brings, so the crystal may be unstable against one.", "The values with spin–orbit coupling rest on a further run, with no atom moved. All the others leave it out.", "The hull is built from a list of measured and predicted phases of these elements, in the same method. Most of those were relaxed by a learned potential and then loosely by DFT, which in a few left the potential's cell as it was.", "Without spin–orbit coupling, which lowers free atoms of Tl, Pb, Bi and Po, the cohesive energy is too high.", "The formation energy is relative to bcc Cs, hcp Tl, fcc Al and grey As.", "Our list of phases has no other structure of this formula, so none was compared.", "Without spin–orbit coupling, a narrow gap in r²SCAN+rVV10 of a compound of Sb, Te, Hg or Tl can be too wide as well as too narrow."], "caution": "Some of these results are doubtful; see the notes after them.", "structure": {"cell": {"a": 7.452, "b": 16.017, "c": 6.624}, "sites": [["Cs", "8j", 0.2282, 0.1747, 0], ["Tl", "4a", 0, 0, 0.25], ["Al", "4b", 0.5, 0, 0.25], ["As", "8j", 0.1755, 0.4118, 0]], "relaxed_in": "r²SCAN+rVV10", "before_relaxation": {"source": "a calculated one from the Alexandria database", "space_group": "Ibam", "cell": {"a": 7.62, "b": 16.421, "c": 6.743}, "sites": [["Cs", "8j", 0.2416, 0.1718, 0], ["Tl", "4a", 0, 0, 0.25], ["Al", "4b", 0.5, 0, 0.25], ["As", "8j", 0.1755, 0.4141, 0]]}}, "values": {"formation_energy_eV_per_atom": -0.542, "energy_above_hull_meV_per_atom": 70, "cohesive_energy_eV_per_atom": 2.84, "band_gap_eV": 0.64, "gap_is_direct": false, "least_direct_gap_eV": 0.8, "density_g_per_cm3": 5.44, "volume_Å3_per_atom": 32.94, "magnetic_order": "none", "formation_energy_with_spin_orbit_eV_per_atom": -0.533, "band_gap_with_spin_orbit_eV": 0.55, "least_direct_gap_with_spin_orbit_eV": 0.68, "dimensions_of_bonding": 3, "is_polar": false, "nearest_neighbours_Å": {"Al–As": 2.54, "Tl–As": 3.25, "Cs–As": 3.61}, "neighbours": {"Cs": "6 As at 3.61 to 4.35 Å, 2 Tl at 3.67 Å, 2 Al at 3.83 Å and 2 Cs at 4.11 Å", "Tl": "4 As at 3.25 Å, 2 Tl at 3.31 Å and 4 Cs at 3.67 Å", "Al": "4 As at 2.54 Å [AlAs₄ tetrahedron, angles 99 to 118°]", "As": "2 Al at 2.54 Å (81° apart), 2 Tl at 3.25 Å and 6 Cs at 3.61 to 4.35 Å"}, "shortest_distances_of_other_pairs_Å": {"Al–Al": 3.31, "Tl–Al": 3.73}, "lowest_mixture_of_other_formulas": [{"formula": "Cs3Al2As3", "space_group": "P2_1/m", "share_of_atoms": 0.667, "formation_energy_eV_per_atom": -0.755, "structure_is_by_analogy": true}, {"formula": "CsTl2As", "space_group": "P2_1/m", "share_of_atoms": 0.333, "formation_energy_eV_per_atom": -0.328, "structure_is_by_analogy": true}], "energy_above_that_mixture_meV_per_atom": 70}, "notes_on_the_results": {"notes": ["With a gap as narrow as this crystal's, r²SCAN+rVV10 can put the wrong valley lowest, as it does in Ge.", "Through its 4 As, Tl shares edges with 2 Tl and 2 Al, and corners with 4 Al. Through its 4 As, Al shares edges with 2 Tl and 2 Al, and corners with 4 Tl. That count leaves out Cs.", "No moments survive from a start with parallel spins.", "The band gap is indirect, from a point near k = (0, 1, 0.4) to a point near k = (0.5, 0.42, 0.43). The least direct gap lies at a point near k = (0.3, 0, 0). Here k is in the reciprocal axes of the conventional cell."], "on_the_method": {"known_error": "On compounds with a large volume per atom in our tests, it missed measured formation enthalpies by 0.06 eV per atom and volumes by 1.7% on average. Its competing phases and elements may have used any of our builds. Put on one zero, their energies agreed within 0.13 meV per atom in nine of ten, but about one magnetic run in fifty ended in another state."}}, "run_times": {"relaxation_and_ground_state": ["The learned potential PET-MAD, first guess at the structure, which DFT may not use (12 atoms): 15 s on 4 vCPUs (AMD EPYC).", "r²SCAN+rVV10 single point, 3 runs (12 atoms): from 10 s (32 k-points) to 15 s (24 k-points, spin-polarised) on 4 vCPUs (Intel Xeon), summing to 39 s.", "r²SCAN+rVV10 relaxation (12 atoms, 48 k-points, 6 steps): 13 s on 16 vCPUs (Intel Xeon).", "r²SCAN+rVV10 single point with band energies, 2 runs (12 atoms, 64 k-points): 11 s (bands at 43 k-points) and 13 s (bands at 81 k-points) on 16 vCPUs (Intel Xeon).", "r²SCAN+rVV10 single point with band energies (12 atoms, 64 k-points, bands at 10 k-points): 15 s on 4 vCPUs (Intel Xeon).", "r²SCAN+rVV10+SOC single point with band energies (12 atoms, 32 k-points, bands at 13 k-points): 16 s on 16 vCPUs (Intel Xeon).", "Together these used 19 vCPU-minutes."]}}